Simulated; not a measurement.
{"formula": "CuVP2S6", "space_group": "P1", "property": "surface energy and band edges", "of": {"face": "(0 0 1)", "terminations": ["3 S, with P at 0.48 Å beneath it as cut", "3 S, with Cu at 0.25 Å beneath it as cut"]}, "method": {"name": "r²SCAN+rVV10 on a slab", "program": "dft"}, "notes": ["The cut breaks no bond between nearest neighbours.", "The slab's two sides differ, so its energy and stress are their means, and any pair of numbers is in the order of the terminations.", "The slab is bare and stoichiometric. A learned potential (PET-OMat) chose its cut.", "The remaining notes are on the crystal's structure and ground state.", "Without a U, the gap in r²SCAN+rVV10 of a compound with moments on an open d shell can be several times too narrow.", "r²SCAN+rVV10 can choose the wrong magnetic order, or give one to a crystal that really has none."], "caution": "Some of these results are doubtful; see the notes after them.", "structure": {"cell": {"a": 5.961, "b": 6.019, "c": 6.731, "alpha": 81.67, "beta": 73.09, "gamma": 59.56}, "sites": [["Cu", "1a", 0, 0, 0], ["V", "1a", 0.7071, 0.6831, 0.7711], ["P", "1a", 0.3437, 0.3401, 0.9496], ["P", "1a", 0.4522, 0.3355, 0.6113], ["S", "1a", 0.131, 0.3606, 0.5449], ["S", "1a", 0.3557, 0.9927, 0.0442], ["S", "1a", 0.5016, 0.6548, 0.5343], ["S", "1a", 0.6243, 0.3767, 0.0374], ["S", "1a", 0.7949, 0.9993, 0.5304], ["S", "1a", 0.9648, 0.6477, 0.0346]], "relaxed_in": "r²SCAN+rVV10", "starting_structure": "a calculated one from the Materials Project", "slab": {"atoms": 30, "thickness_A": 19.3, "surface_cell": {"a": 5.96, "b": 5.95, "gamma": 119.3}}}, "values": {"mean_surface_energy_J_per_m2": null, "ionisation_energy_eV": null, "electron_affinity_eV": null}, "ground_state": {"method": "r²SCAN+rVV10", "program": "dft", "energy_above_hull_meV_per_atom": 18, "magnetic_order": "ferromagnetic", "kind_of_order_is_decided_in_this_method": false}, "notes_on_the_results": {"notes": ["As cut, the slab has an electric field inside, from a polar cut or from charge that passes between its sides, and it wasn't relaxed. Another termination of this face needn't have one. Such a field tilts a slab's levels, and makes its energy depend on its thickness. So its figures are unreliable, and none is given as a value.", "The remaining notes are on the crystal's structure and ground state.", "The magnetic order is undecided, since the lowest states are too close to rank with confidence.", "The gap depends on the order: in r²SCAN+rVV10 and on the same k-points, another state, with opposed spins and no net moment, has a gap that is 0.08 eV wider."], "on_the_method": {"known_error": "None applies, since it gives no value."}}, "run_times": {"this_property": ["The learned potential PET-OMat, first guess at the structure, which DFT may not use (10 atoms): 9 s on 4 vCPUs (AMD EPYC).", "The learned potential PET-OMat, screening and relaxations of candidate slabs (at most 96 atoms, 14 faces): 3.5 min on 16 vCPUs (Intel Xeon).", "r²SCAN+rVV10 single point, 4 runs (spin-polarised): from 13 s (10 atoms, 150 k-points) to 2.1 min (30 atoms, 100 k-points, cell with vacuum) on 16 vCPUs, summing to 5.1 min.", "r²SCAN+rVV10 single point with band energies (10 atoms, 100 k-points, bands at 1 k-point, spin-polarised): 9 s on 16 vCPUs (AMD EPYC).", "r²SCAN+rVV10 single point with band energies (10 atoms, 48 k-points, bands at 1 k-point, spin-polarised): 18 s on 4 vCPUs (AMD EPYC).", "HSE06 single point with band energies (10 atoms, 48 k-points, bands at 5 k-points, spin-polarised): 33 s on 16 vCPUs (AMD EPYC).", "Together these used 2.5 vCPU-hours."]}}